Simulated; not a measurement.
{"formula": "InGaCrF6", "space_group": "C2", "property": "lattice thermal conductivity", "of": {"temperature_K": 600}, "method": {"name": "the phonons' Boltzmann equation with three-phonon, four-phonon and isotope scattering but none by spins, and wave-like tunnelling between branches, on forces from r²SCAN+U", "program": "The DFT code, phono3py 4.13 and FourPhonon 1.3, with our own scripts for the force constants", "known_error": "In our tests near 300 K, some in PBEsol, crystals that were too anharmonic for this method or had imaginary modes came out at 0.3 to 4 times the measured value."}, "notes": ["The crystal is taken as perfectly ordered, and any mixing of its elements on one kind of site, as in a solid solution, would usually lower the conductivity, and greatly if their masses differ widely.", "The forces are those of the ferromagnetic state that was calculated, at 0 K. Heat that the spins carry is left out, and so is their scattering of phonons. That scattering would lower the lattice's part, above all where the spins are disordered. In our test at 300 K, MnF₂, MnO and MnTe, and NiO and Fe₂O₃ with a U, came out at 0.7 to 1.4 times their measured conductivities, but Cr₂O₃ at 3.4 times.", "An element's sites are numbered in the order in which the structure lists them.", "Wavevectors q are in the reciprocal axes of the conventional cell. After ≡ comes the shortest equivalent one.", "The remaining notes are on the crystal's structure and ground state.", "In our tests on five chlorides and bromides, the gap in r²SCAN with a U was up to 1.5 eV too narrow. We have tested no fluoride, whose gap may be several eV too narrow.", "r²SCAN+U can choose the wrong magnetic order, or give one to a crystal that really has none."], "caution": "Some of these results are doubtful; see the notes after them.", "structure": {"cell": {"a": 5.627, "b": 9.039, "c": 5.871, "beta": 91.45}, "sites": [["In", "2a", 0, 0, 0], ["Ga", "2b", 0, 0.3231, 0.5], ["Cr", "2b", 0, 0.6612, 0.5], ["F", "4c", 0.1215, 0.4872, 0.679], ["F", "4c", 0.1396, 0.1883, 0.7028], ["F", "4c", 0.2057, 0.8135, 0.6584]], "relaxed_in": "r²SCAN+U (U = 1 eV on Cr)", "starting_structure": "a calculated one from the Alexandria database"}, "values": {"conductivity_W_per_m_K": null}, "ground_state": {"method": "r²SCAN+U", "program": "dft", "energy_above_hull_meV_per_atom": 84, "magnetic_order": "ferromagnetic", "kind_of_order_is_decided_in_this_method": false}, "notes_on_the_results": {"notes": ["The conductivity isn't settled, since at 600 K the calculated widths of its phonons are on average 20.7% of their frequencies, counting none as over 100%, and we trust this perturbation theory only up to 8%. Without four-phonon scattering, whose calculated rates are unsure once they are so high, the mean width would be 10.4%. The fitted force constants give no imaginary phonon.", "The solution itself came to 0.65 W/(m K), as a mean over directions. That and the figures below may be far off, and count as no values. In our tests, crystals that were too anharmonic mostly came out at 0.4 to 0.9 times their measured conductivities, but CuI at 4 times. The force constants were fitted to the forces in 158 randomly displaced supercells, with Born charges found by perturbation theory with PBEsol+U, on the crystal as relaxed in that, with a U of 2.8 eV on Cr.", "By direction, the solution came to 0.68 W/(m K) along a, 0.83 along b and 0.43 along c, and its principal values are 0.42, 0.70 and 0.83. The lowest lies 13° from c.", "The heat capacity is 2.40 MJ/(m³ K). In displacements as large as classical thermal motion's, the cubic forces are 29% of the harmonic ones. The strongest bonds set that figure, which says little of a loosely held atom. Over all the modes, most of which carry little heat, the phonons' widths are on average 20.7% of their frequencies, and would be 10.4% without four-phonon scattering. Four-phonon collisions make 38% of the scattering of those that carry the heat.", "Half of the heat is carried by phonons below 38 cm⁻¹, and nine tenths below 286, in a spectrum that reaches 544 and whose widest gap runs from 378 to 405. Half is carried by free paths of over 0.75 nm, in modes that hold 2.7% of the heat capacity. Half is carried by phonons that are faster than 1.5 km/s, and half by those that live longer than 0.66 ps. These medians follow whichever modes still carry the heat, so more scattering can raise them.", "By frequency, in steps of 50 cm⁻¹ from zero, the shares of the heat are 59, 10, 7, 5, 8, 3, 1, 2 and 2%, with 5% above 450. By branch, counted from the lowest at each wavevector, the first 6 carry 16, 25, 17, 2, 2 and 3%, and the other 21 together 34%.", "These are the 8 modes with the largest shares of the heat on this mesh of 1,134 wavevectors, each with its number of equivalent wavevectors, its frequency, speed and lifetime, and their joint share: branch 3 at q = (0, 1/7, 0), ×2, 22 cm⁻¹, 4.1 km/s, 4.3 ps, 2.9%; branch 3 at q = (1/9, 1/7, 0), ×4, 32 cm⁻¹, 3.4 km/s, 2.0 ps, 2.0%; branch 3 at q = (1/9, 0, 0), ×2, 26 cm⁻¹, 3.6 km/s, 2.3 ps, 1.8%; branch 2 at q = (0, 1/7, 1/9), ×4, 14 cm⁻¹, 1.8 km/s, 5.5 ps, 1.4%; branch 2 at q = (0, 1/7, 0), ×2, 9 cm⁻¹, 1.8 km/s, 11 ps, 1.4%; branch 3 at q = (0, 1/7, 1/9), ×4, 26 cm⁻¹, 3.3 km/s, 1.5 ps, 1.4%; branch 3 at q = (0, 0, 1/9), ×2, 17 cm⁻¹, 2.6 km/s, 3.4 ps, 1.3%; branch 2 at q = (1/9, 0, 0), ×2, 10 cm⁻¹, 1.9 km/s, 6.3 ps, 1.2%. The modes nearest Γ also stand for the longer waves that the mesh misses, so their shares, and those of the lowest frequencies, depend on the mesh. The four-phonon rates are sampled at random, so the lifetime and share of a mode that is scattered mostly that way can be far off.", "It would be 21% higher without four-phonon scattering, the same with one isotope of each element, and the same by relaxation times, which treat every collision as resisting the flow. Tunnelling between modes gives 72% of it, or 0.47 W/(m K), which is left out of the shares of the heat above. Our own correction for the longest sound waves, which phono3py's mesh samples poorly, gives 2% of the conductivity. In grains of 100 nm, whose walls scatter every phonon, it is 0.64 W/(m K), or 98% as much. That includes 0.47 W/(m K) of tunnelling, which was calculated again with the walls' scattering added to the modes' widths. Of the heat in those grains, tunnelling aside, half is carried below 39 cm⁻¹ and nine tenths below 290, and the lowest three branches carry 58%. With tunnelling, the conductivity within such a grain is 0.68 W/(m K) along a, 0.82 along b and 0.43 along c. Tunnelling isn't calculated again for the mean values without four-phonon scattering and with one isotope of each element, but is held at 0.47 W/(m K).", "By the fitted force constants, the lowest optical mode at Γ is 55 cm⁻¹, with 66% of its kinetic energy on In and 19% on F; and the lowest mode of the waves that double the cell, at the zone-boundary point q = (1, 0, 0) ≡ (0, 1, 0), is 18 cm⁻¹, with 64% of its kinetic energy on F (39% on F2 and 17% on F3) and 24% on Ga. Under 40 cm⁻¹ the fit can be off by tens of cm⁻¹, and can hide a weak instability. A mode can be low because its atoms are heavy, so these shares needn't show which atom is held most loosely.", "At 600 K its phonons are strongly damped. Heat then also shifts their frequencies, which is left out, and can change the value by a third or more.", "In its harmonic spectrum, by frozen waves, a mode at Γ or on the zone's boundary is too soft, beside the calculation's noise, to be sure of its frequency or that it's real.", "The remaining notes are on the crystal's structure and ground state.", "The magnetic order is undecided, since the lowest states are too close to rank with confidence.", "The gap depends on the order: in r²SCAN+U and on the same k-points, another state, with opposed spins and no net moment, has a gap that is 0.11 eV wider."]}, "run_times": {"this_property": ["Drawing of randomly displaced supercells: 2 s on 4 vCPUs (AMD EPYC).", "r²SCAN+U single point, 132 runs (spin-polarised): from 10 s (27 atoms, 12 k-points) to 30 s (45 atoms, 9 k-points) on 16 vCPUs (AMD EPYC), summing to 38 min.", "r²SCAN+U single point, 30 runs (spin-polarised): from 13 s (27 atoms, 2×2×2 k-mesh) to 40 s (27 atoms, 9 k-points) on 4 vCPUs (AMD EPYC), summing to 11 min.", "PBEsol+U single point, 4 runs (9 atoms, spin-polarised): from 7 s (32 k-points, light settings) to 13 s (60 k-points) on 4 vCPUs, summing to 37 s.", "PBEsol+U search for the lowest filling of the orbitals, 2 runs (9 atoms, 3×3×3 k-mesh, spin-polarised, light settings): 6 to 10 s each on 4 vCPUs.", "PBEsol+U relaxation (9 atoms, 60 k-points, spin-polarised, 8 steps): 37 s on 4 vCPUs (Intel Xeon).", "PBEsol+U relaxation (9 atoms, 256 k-points, spin-polarised, 2 steps): 13 s on 16 vCPUs (AMD EPYC).", "PBEsol+U single point with band energies (9 atoms, 256 k-points, bands at 137 k-points, spin-polarised): 19 s on 16 vCPUs (AMD EPYC).", "PBEsol+U single point with band energies (9 atoms, 256 k-points, bands at 43 k-points, spin-polarised): 34 s on 4 vCPUs (AMD EPYC).", "PBEsol+U DFPT permittivity and Born charges with their ground state (9 atoms, 5×5×5 k-mesh, further k-points of its own for the field's response, spin-polarised): 30 s on 16 vCPUs (AMD EPYC).", "phono3py and FourPhonon, phonon Boltzmann transport with three-phonon scattering and randomly sampled four-phonon processes, after a fit of force constants to given forces (9 atoms, 1,134 three-phonon q-points): 9.5 min on 16 vCPUs (AMD EPYC).", "Together these used 14 vCPU-hours."]}}